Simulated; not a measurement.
{"formula": "Pd6Ag2S", "space_group": "Fm-3m", "property": "relaxed structure and formation energy", "method": {"name": "r²SCAN", "program": "dft", "known_error": "On alloys and other crystals with few anions or none in our tests, it missed measured formation enthalpies by 0.05 eV per atom and volumes by 1.5% on average. Its competing phases and elements may have used any of our builds. Put on one zero, their energies agreed within 0.13 meV per atom in nine of ten, but about one magnetic run in fifty ended in another state."}, "notes": ["A learned potential took the relaxation's first steps, and DFT finished it. No distortion of lower symmetry was looked for, except any that an order of spins or orbitals brings, so the crystal may be unstable against one.", "The hull is built from a list of measured and predicted phases of these elements, in the same method. Most of those were relaxed by a learned potential and then loosely by DFT, which in a few left the potential's cell as it was.", "In our tests the cohesive energies of 22 transition metals missed by 0.4 eV per atom on average, and a compound carries its elements' errors in proportion.", "The states at the Fermi level are averaged over about 0.1 eV.", "The formation energy is relative to fcc Pd (ferromagnetic in r²SCAN, unlike the real metal; the moments lower that metal by about 10 meV per Pd atom), fcc Ag and orthorhombic S₈.", "Our list of phases has no other structure of this formula, so none was compared."], "values": {"formation_energy_eV_per_atom": -0.165, "energy_above_hull_meV_per_atom": 0, "cohesive_energy_eV_per_atom": 3.86, "band_gap_eV": 0.0, "states_at_fermi_level_per_eV_per_atom": 0.3, "unenhanced_sommerfeld_coefficient_mJ_per_K2_per_mol_of_atoms": 0.71, "density_g_per_cm3": 10.2, "volume_Å3_per_atom": 16.04, "magnetic_order": "none", "dimensions_of_bonding": 3, "is_polar": false, "nearest_neighbours_Å": {"Pd–S": 2.21, "Pd–Ag": 2.95}, "neighbours": {"Pd": "1 S at 2.21 Å, 4 Pd at 2.76 Å and 4 Ag at 2.95 Å", "Ag": "12 Pd at 2.95 Å [cuboctahedron]", "S": "6 Pd at 2.21 Å [SPd₆ octahedron]"}, "lowest_mixture_of_other_formulas": [{"formula": "Pd4S", "space_group": "P-42_1c", "share_of_atoms": 0.556, "formation_energy_eV_per_atom": -0.218, "structure_is_from": "the Materials Project"}, {"formula": "PdAg", "space_group": "R-3m", "share_of_atoms": 0.444, "formation_energy_eV_per_atom": -0.076, "structure_is_from": "the Materials Project"}], "energy_above_that_mixture_meV_per_atom": -10}, "structure": {"cell": {"a": 8.327}, "sites": [["Pd", "24e", 0.2658, 0, 0], ["Ag", "8c", 0.25, 0.25, 0.25], ["S", "4a", 0, 0, 0]], "relaxed_in": "r²SCAN", "before_relaxation": {"source": "a calculated one from the Alexandria database", "space_group": "Fm-3m", "cell": {"a": 8.402}, "sites": [["Pd", "24e", 0.2659, 0, 0], ["Ag", "8c", 0.25, 0.25, 0.25], ["S", "4a", 0, 0, 0]]}}, "notes_on_the_results": {"notes": ["The relaxed crystal is itself among the listed phases, one from Alexandria.", "No lower state came from starting with parallel spins."]}, "run_times": {"relaxation_and_ground_state": ["The learned potential PET-MAD, first guess at the structure, which DFT may not use (9 atoms): 13 s on 4 vCPUs (AMD EPYC).", "r²SCAN single point, 5 runs (9 atoms): from 7 s (4×4×4 k-mesh, spin-polarised) to 11 s (9×9×9 k-mesh) on 4 vCPUs (AMD EPYC), summing to 42 s.", "r²SCAN relaxation (9 atoms, 7×7×7 k-mesh, 5 steps): 10 s on 4 vCPUs (AMD EPYC).", "r²SCAN single point with band energies (9 atoms, 7×7×7 k-mesh, bands at 68 k-points): 13 s on 4 vCPUs (AMD EPYC).", "Together these used 5.2 vCPU-minutes."]}}